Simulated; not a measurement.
{"formula": "Ba3Sr2As3", "space_group": "P6_3/mcm", "property": "Bader charges", "method": {"name": "r²SCAN+rVV10, with Bader's analysis of the density", "program": "our DFT code", "known_error": "In our tests on over 100 crystals, our DFT code's and VASP's mean charges of an element differed by 0.01 e in the median, and by about 0.3 e at most, in perchlorates, where our DFT code's match a calculation with all the electrons."}, "notes": ["A Bader charge is not an oxidation state: in a salt it's usually smaller, and in an alloy it also counts how the atoms share the space.", "Our own script averages the atoms' charges, and gives any maximum of the density on a bond between two like atoms of a non-metal or metalloid to those atoms.", "The remaining notes are on the crystal's structure and ground state.", "r²SCAN+rVV10 can choose the wrong magnetic order, or give one to a crystal that really has none."], "caution": "The crystal's structure or ground state is in some doubt; see the notes after the results.", "values": {"mean_charges_e": {"Ba": 1.12, "Sr": 1.37, "As": -1.93}, "mean_basin_volumes_Å3": {"Ba": 31.8, "Sr": 21.4, "As": 43.3}, "electrons_outside_the_atoms_per_formula_unit": 0.3}, "structure": {"cell": {"a": 9.305, "c": 7.336}, "sites": [["Ba", "6g", 0.2563, 0, 0.25], ["Sr", "4d", "1/3", "2/3", 0], ["As", "6g", 0.605, 0, 0.25]], "relaxed_in": "r²SCAN+rVV10", "starting_structure": "a calculated one, made by putting other elements into a structure from the Materials Project or the Crystallography Open Database and relaxing it with the learned potential PET-OMat"}, "ground_state": {"method": "r²SCAN+rVV10", "program": "our DFT code", "energy_above_hull_meV_per_atom": 18, "magnetic_order": "ferromagnetic", "kind_of_order_is_decided_in_this_method": false}, "notes_on_the_results": {"notes": ["The density has maxima away from the nuclei, whose 0.30 electrons per formula unit belong to no atom.", "The basins leave out 2% of the cell, where the density is under 0.001 electrons per bohr³ or belongs to no atom.", "The remaining notes are on the crystal's structure and ground state.", "The magnetic order is undecided, since a rougher run with opposed spins, which are slight within the atomic spheres, ended near or below parallel spins and wasn't followed up.", "In r²SCAN+rVV10, a gap as narrow as this crystal's is often half the real one, or less."]}, "run_times": {"this_property": ["Our DFT code, r²SCAN+rVV10 single point with Bader charges (16 atoms, 80 k-points, spin-polarised): 32 s on 16 vCPUs (AMD EPYC)."]}}